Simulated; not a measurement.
{"material": "amorphous Hf₈₄Ti₁₆ oxide", "nominal_atomic_percent": {"Hf": 28.0, "O": 66.67, "Ti": 5.33}, "how_its_cells_were_made": "The learned potential PET-MAD-S 1.6 cooled 6 melts of about 100 atoms (starting temperature 4100 to 4500 K) at 90 to 98 K/ps, with its pressure corrected to DFT's, to 45% of their starting temperature, and then to 300 K in a few ps. VASP, in r²SCAN+rVV10 without spin, then relaxed each glass's atoms and volume at 0 K. Springs kept the hot anions from pairing. So fast a quench leaves more disorder than a real glass has, and the composition may really crystallise or unmix.", "cell": "Number 1 of 6. One cell's values scatter about the glass's.", "atoms_in_the_cell": {"Hf": 28, "O": 66, "Ti": 5}, "structure": {"method": "A learned potential's quench, last relaxed in r²SCAN+rVV10 by our DFT code.", "cubic_cell_side_angstrom": 10.749, "positions_angstrom": {"Hf": [[0.08, 4.21, 2.0], [2.66, 1.52, 1.61], [3.93, 1.28, 8.41], [6.27, 4.01, 9.77], [7.95, 4.19, 4.75], [0.62, 8.36, 5.31], [2.19, 8.87, 2.35], [1.13, 2.69, 7.64], [5.86, 7.55, 8.34], [9.91, 9.94, 0.86], [9.06, 8.16, 8.45], [5.93, 0.94, 5.43], [6.79, 7.22, 5.32], [4.95, 4.28, 6.83], [9.04, 1.22, 6.89], [9.26, 7.23, 2.74], [4.03, 8.98, 5.91], [9.5, 4.85, 8.24], [5.37, 3.78, 1.98], [2.33, 6.33, 7.97], [4.38, 6.58, 0.75], [1.08, 9.75, 8.27], [7.93, 1.78, 1.83], [3.28, 6.18, 3.83], [4.16, 9.89, 10.69], [5.63, 9.7, 2.71], [0.28, 5.11, 5.07], [2.9, 2.93, 4.8]], "O": [[9.59, 6.54, 9.29], [8.41, 0.5, 0.3], [10.2, 9.55, 9.66], [3.88, 7.5, 7.53], [4.83, 7.26, 4.85], [4.69, 8.12, 2.02], [4.97, 7.97, 10.1], [7.75, 7.17, 7.24], [9.81, 2.9, 7.6], [0.35, 8.18, 1.44], [5.33, 2.83, 8.31], [4.72, 10.3, 4.43], [2.84, 10.33, 8.98], [1.51, 3.03, 0.93], [9.96, 0.68, 5.06], [7.67, 2.45, 5.83], [6.9, 0.63, 3.4], [1.72, 4.63, 3.53], [6.02, 10.3, 0.84], [7.99, 6.22, 3.98], [1.61, 1.83, 3.57], [7.03, 8.78, 3.89], [2.81, 1.93, 6.71], [3.73, 1.16, 10.75], [8.59, 8.68, 1.55], [1.25, 6.55, 6.26], [2.06, 9.31, 6.52], [2.52, 6.78, 1.93], [10.32, 8.82, 7.02], [3.95, 2.6, 2.83], [6.43, 5.19, 5.73], [3.57, 10.39, 2.06], [7.35, 8.77, 9.35], [0.19, 6.82, 3.94], [1.21, 7.7, 9.06], [6.48, 2.64, 0.61], [4.71, 5.51, 2.66], [5.9, 8.63, 6.64], [2.91, 6.11, 10.05], [9.33, 5.1, 6.23], [5.79, 5.52, 8.39], [2.57, 8.64, 0.32], [7.67, 10.6, 5.87], [0.31, 0.76, 7.67], [9.54, 5.66, 1.69], [0.97, 0.13, 1.58], [9.32, 0.26, 2.69], [2.62, 8.1, 4.28], [3.28, 4.62, 7.86], [9.81, 4.02, 3.89], [7.99, 0.56, 8.42], [7.04, 3.38, 3.09], [1.03, 9.8, 3.86], [9.59, 2.72, 1.61], [3.6, 4.79, 5.28], [1.18, 3.51, 5.81], [4.93, 2.67, 5.43], [9.47, 8.72, 4.45], [3.94, 3.99, 0.33], [2.35, 2.56, 9.22], [4.7, 0.19, 6.79], [6.02, 5.36, 0.51], [8.1, 4.03, 9.32], [5.41, 10.73, 9.2], [0.79, 4.63, 8.53], [0.91, 5.31, 0.37]], "Ti": [[8.37, 10.16, 4.24], [7.11, 10.55, 9.8], [2.3, 4.12, 10.3], [0.24, 0.64, 3.54], [1.32, 7.11, 0.11]]}}, "density": {"method": "The volume that VASP's r²SCAN+rVV10 gave after the learned potential's quench.", "known_error": "It was 4% from the measured density (root mean square) in 45 oxide glasses and dense films.", "g_per_cm3": 8.41}, "thermal_conductivity": {"method": "Calculated by the harmonic theory of Allen and Feldman, in r²SCAN+rVV10 without spin, by our plane-wave PAW DFT code. That relaxed the cell's atoms again at its volume, to 0.003 eV/Å, and found its force constants by perturbation theory, at 500 eV and Γ. They were interpolated to 4×4×4 wavevectors, with the long-ranged forces of the Born charges. A mode's diffusivity sums its couplings to the others by the heat flux, and we gave that sum's delta function a Gaussian's standard deviation of 1.1 meV, which is four spacings of the lower half of the modes. The modes have Bose–Einstein statistics, and the structure is frozen at every temperature. Anharmonicity, the long free paths of sound waves, any electrons' heat and a film's interfaces are left out.", "known_error": "It usually reads low, and it failed its check on films. For about 55 bulk oxide glasses at room temperature, it gave a median 0.8 of the measured value, and 0.65 to 1.1 for eight in ten. About a quarter of those were measured as diffusivities, which we multiplied by our own heat capacities. For 19 oxide and nitride films the median was 0.8 too, but that range was 0.5 to 1.6, and it predicted the changes between one laboratory's films no better than assuming none. In–Zn and In–Ga–Zn oxides read 0.45 to 0.75, and no oxide of Hf or Zr could be checked. Other temperatures are nearly unchecked, and the cold values can be much lower still, as Si₃N₄'s was at 100 K.", "at_300_k_w_per_m_k": 0.831, "along_x_y_and_z_at_300_k_w_per_m_k": [0.85, 0.838, 0.806], "by_temperature_w_per_m_k": {"100 K": 0.405, "150 K": 0.558, "200 K": 0.677, "250 K": 0.766, "300 K": 0.831, "400 K": 0.915, "500 K": 0.962, "600 K": 0.991}}, "dielectric_response": {"method": "Perturbation theory in r²SCAN+rVV10 by our DFT code, on a shifted 2×2×2 mesh, with the ions' part from the harmonic modes at Γ. One soft mode can dominate that part in a cell.", "known_error": "These weren't themselves checked against measurements. In 356 oxide cells both constants were a median 2% above those of a method in VASP, whose static constant erred by about 25% against measured oxides. That one was 1.6 to 1.8 times too high for five of nine films with much La or Zr, and only 0.4 to 0.6 of the four highest measured constants, those of Nb₂O₅, SrTa₂O₆, LaLuO₃ and a bismuth borate.", "electronic_dielectric_constant": 4.41, "static_dielectric_constant": 19.1, "mean_born_charges_e": {"Hf": 5.05, "O": -2.51, "Ti": 4.83}}, "run_times": ["r²SCAN+rVV10 relaxation, perturbation theory with a field and Allen–Feldman sums in our DFT code (99 atoms): 826 s on 16 vCPUs (AMD EPYC)."]}